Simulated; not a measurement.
{"formula": "In2Se2S", "space_group": "C2/m", "property": "point defect", "of": {"defect": "S on In's site", "site": ["In", "4i", 0.1189, 0, 0.4444]}, "method": {"name": "DD-RSH-CAM supercell at one k-point, with the atoms held where r²SCAN+rVV10 left them after a search in PBEsol, and corrected for its size", "program": "VASP 6.6.1, with our DFT code for the band gap and the permittivities, and pydefect 0.10.1 for the correction"}, "notes": ["Charges from +3 to −1 were calculated, in a supercell of 50 atoms whose images lie 10.4 Å apart. There, at one mean-value k-point, away from Γ, VASP relaxed 20 defect structures with PBEsol, and then, with r²SCAN+rVV10, the best at each charge that the defect held. A relaxation stops, often at its first step in the second functional, once it is predicted to gain under 4 meV more in the first or 8 meV in the second, and that gain is counted. One that runs out of steps may have up to 50 meV left. The size correction (after Kumagai and Oba) uses a static permittivity of 8.2 to 15.2 by axis. Of two sites it is on the one that is lowest at a charge of +3, by 0.63 eV in PBEsol. Its other charges were started only there, and on another site its levels may differ.", "Only the nearest neighbours are listed, so longer bonds may be left out.", "The remaining notes are on the crystal's structure and ground state.", "The gap in r²SCAN+rVV10 is typically 20 to 30% too narrow, by our tests."], "caution": "Some of these results are doubtful; see the notes after them.", "structure": {"cell": {"a": 20.118, "b": 3.967, "c": 6.797, "beta": 88.14}, "sites": [["In", "4i", 0.1189, 0, 0.4444], ["In", "4i", 0.3357, 0, -0.0011], ["Se", "4i", 0.1009, 0, 0.8141], ["Se", "4i", 0.4396, 0, 0.7226], ["S", "4i", 0.2209, 0, 0.2099]], "relaxed_in": "r²SCAN+rVV10", "starting_structure": "a calculated one from the Alexandria database"}, "values": {"host_band_gap_eV": 2.36, "stable_charges": [1, 0, -1], "transition_levels": [{"charges": "+1/0", "above_valence_band_eV": 1.22, "below_conduction_band_eV": 1.14}, {"charges": "0/-1", "above_valence_band_eV": 1.26, "below_conduction_band_eV": 1.1}]}, "ground_state": {"method": "r²SCAN+rVV10", "program": "our DFT code", "energy_above_hull_meV_per_atom": 45, "magnetic_order": "none"}, "notes_on_the_results": {"notes": ["The perfect crystal gains by a distortion that a defect or a carrier set off in another calculation, so it is probably unstable at 0 K, and these numbers are for the undistorted form.", "VASP then ran DD-RSH-CAM on five of the defect's structures and on the perfect cell, with the atoms held. Those are the states that were stable in r²SCAN or might become so, and the hybrid hasn't tested any other charge. The valence-band top is the perfect cell's highest level, moved by r²SCAN's step from its k-point to the true top, and the gap of 2.4 eV is DD-RSH-CAM's by our DFT code. DD-RSH-CAM's share of exact exchange falls from 100% at short range to 14% at long range, which is the inverse of the crystal's electronic permittivity, and is half way between at 0.4 Å.", "As the Fermi level rises through the gap, the defect's charge goes from +1 to 0, then −1. (+1/0) lies 1.22 eV above the valence-band top and 1.14 eV below the conduction-band bottom. (0/−1) lies 1.26 eV above the valence-band top and 1.10 eV below the conduction-band bottom.", "Counting from the valence-band top, the study from r²SCAN+rVV10's energies, in HSE06's gap of 2.0 eV, has (+1/0) at 0.87 eV; (0/−1) at 1.03 eV. That puts (+1/0) 1.12 eV and (0/−1) 0.97 eV below HSE06's conduction-band bottom.", "At a charge of +1, it has 3 Se at 2.23 to 2.30 Å, where In had 3 Se at 2.53 to 2.59 Å and 1 S at 2.56 Å (of which 1 S is now 3.01 Å away), and lies 0.4 Å off the site. At a charge of 0, with one unpaired electron and 88% of the atoms' spin on one Se and one S, it has 2 Se at 2.22 to 2.25 Å, where In had 3 Se at 2.53 to 2.59 Å and 1 S at 2.56 Å (of which 1 Se is now 2.97 Å away and 1 S is now 2.96 Å away), and lies 0.7 Å off the site. At a charge of −1, it has 2 Se at 2.24 Å, where In had 3 Se at 2.53 to 2.59 Å and 1 S at 2.56 Å (of which 1 Se is now 3.56 Å away and 1 S is now 2.89 Å away), and lies 1.1 Å off the site, and one Se atom has moved 0.7 Å towards the defect's site.", "The charge 0 is stable by only 0.02 eV, which is within this method's error, so it may not be stable at all.", "The remaining notes are on the crystal's structure and ground state.", "The crystal's relaxation moved far from the starting structure."], "on_the_method": {"known_error": "This sort of defect wasn't checked systematically, but donors' levels deeper than 0.1 eV were 0.4 eV from measured ones on average, and anion vacancies' 0.2 eV."}}, "run_times": {"this_property": ["Our DFT code, r²SCAN DFPT permittivity and Born charges with their ground state (10 atoms, 60 k-points, further k-points of its own for the field's response): 71 s on 16 vCPUs (AMD EPYC).", "Our DFT code, RPA@r²SCAN dielectric matrix at one q-point with its ground state (10 atoms, 4 k-points, 1,131 empty bands, 150 eV screening cutoff): 42 s on 16 vCPUs (Intel Xeon).", "Our DFT code, DD-RSH-CAM single point (10 atoms, 36 k-points): 56 s on 16 vCPUs (Intel Xeon).", "Our DFT code, DD-RSH-CAM's screened stand-in single point with band energies (10 atoms, 36 k-points, bands at 6 k-points): 2.2 min on 16 vCPUs (Intel Xeon).", "Our DFT code, r²SCAN single point, 2 runs (10 atoms): 8 s (36 k-points) and 16 s (144 k-points) on 4 vCPUs (AMD EPYC).", "Our DFT code, r²SCAN single point with band energies (10 atoms, 36 k-points, bands at 99 k-points): 9 s on 16 vCPUs (AMD EPYC).", "Our DFT code, r²SCAN single point with band energies, 2 runs (10 atoms, 36 k-points): 8 s (bands at 15 k-points) and 17 s (bands at 59 k-points) on 4 vCPUs (AMD EPYC).", "Our DFT code, HSE06 single point with band energies (10 atoms, 36 k-points, bands at 6 k-points): 94 s on 16 vCPUs (Intel Xeon).", "Our DFT code, r²SCAN single point with band energies (10 atoms, 100 k-points, bands at 4 k-points): 13 s on 4 vCPUs (Intel Xeon).", "Our DFT code, r²SCAN DFPT Γ-point phonons, permittivity and Born charges with their ground state (10 atoms, 60 k-points, 240-point k-mesh for the density and further k-points of its own for the field's response): 96 s on 16 vCPUs (Intel Xeon).", "pydefect, finite-size charge corrections, 25 runs: 2 to 3 s each on 4 vCPUs, summing to 68 s.", "Its runs, timed or not, include those on the perfect crystal, and the semilocal search for the defect's structures."]}}